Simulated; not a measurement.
{"formula": "Au5Ge2Bi2", "space_group": "C2/m", "property": "relaxed structure and formation energy", "method": {"name": "r²SCAN", "program": "dft", "known_error": "On compounds other than oxides and halides in our tests, it missed measured formation enthalpies by 0.06 eV per atom and volumes by 1.6% on average. Its competing phases and elements may have used any of our builds. Put on one zero, their energies agreed within 0.13 meV per atom in nine of ten, but about one magnetic run in fifty ended in another state."}, "notes": ["The values with spin–orbit coupling rest on a further run, with no atom moved. All the others leave it out.", "The hull is built from a list of measured and predicted phases of these elements, in the same method. Most of those were relaxed by a learned potential and then loosely by DFT, which in a few left the potential's cell as it was.", "In our tests the cohesive energies of 22 transition metals missed by 0.4 eV per atom on average, and a compound carries its elements' errors in proportion.", "Without spin–orbit coupling, which lowers free atoms of Tl, Pb, Bi and Po, the cohesive energy is too high.", "The states at the Fermi level are averaged over about 0.1 eV.", "A label such as Au1 counts that element's sites, in the structure's order.", "The formation energy is relative to fcc Au, diamond Ge and rhombohedral Bi.", "Our list of phases has no other structure of this formula, so none was compared."], "structure": {"cell": {"a": 13.778, "b": 4.555, "c": 7.821, "beta": 119.05}, "sites": [["Au", "2a", 0, 0, 0], ["Au", "4i", 0.178, 0, 0.4178], ["Au", "4i", 0.3877, 0, 0.0532], ["Ge", "4i", 0.3994, 0, 0.7222], ["Bi", "4i", 0.1581, 0, 0.7782]], "relaxed_in": "r²SCAN", "before_relaxation": {"source": "a calculated one from the Alexandria database", "space_group": "C2/m", "cell": {"a": 13.428, "b": 4.679, "c": 7.986, "beta": 117.97}, "sites": [["Au", "2a", 0, 0, 0], ["Au", "4i", 0.1735, 0, 0.4211], ["Au", "4i", 0.3852, 0, 0.0501], ["Ge", "4i", 0.3941, 0, 0.7228], ["Bi", "4i", 0.1506, 0, 0.7739]]}}, "values": {"formation_energy_eV_per_atom": 0.107, "energy_above_hull_meV_per_atom": 113, "cohesive_energy_eV_per_atom": 3.16, "band_gap_eV": 0.0, "states_at_fermi_level_per_eV_per_atom": 0.31, "unenhanced_sommerfeld_coefficient_mJ_per_K2_per_mol_of_atoms": 0.73, "density_g_per_cm3": 11.98, "volume_Å3_per_atom": 23.84, "magnetic_order": "none", "formation_energy_with_spin_orbit_eV_per_atom": 0.112, "band_gap_with_spin_orbit_eV": 0.0, "states_at_fermi_level_with_spin_orbit_per_eV_per_atom": 0.34, "dimensions_of_bonding": 3, "is_polar": false, "nearest_neighbours_Å": {"Au–Ge": 2.53, "Au–Bi": 2.83, "Au–Au": 2.88}, "neighbours": {"Au1": "6 Au (4 at 2.89 and 2 at 2.98 Å), 4 Ge at 2.98 Å and 2 Bi at 3.38 Å", "Au2": "3 Ge (2 at 2.53 and 1 at 2.81 Å), 3 Au (2 at 2.88 and 1 at 2.98 Å) and 1 Bi at 2.96 Å", "Au3": "2 Ge at 2.58 and 2.67 Å, 3 Bi (1 at 2.83 and 2 at 2.85 Å) and 2 Au at 2.89 Å", "Ge": "7 Au at 2.53 to 2.98 Å", "Bi": "5 Au (4 at 2.83 to 2.96 and 1 at 3.38 Å)"}, "shortest_distances_of_other_pairs_Å": {"Ge–Bi": 3.56, "Ge–Ge": 3.86, "Bi–Bi": 3.89}, "lowest_mixture_of_other_formulas": [{"formula": "AuBi", "space_group": "P6_3/mmc", "share_of_atoms": 0.444, "formation_energy_eV_per_atom": -0.012, "structure_is_from": "Alexandria"}, {"formula": "Au", "share_of_atoms": 0.333}, {"formula": "Ge", "share_of_atoms": 0.222}], "energy_above_that_mixture_meV_per_atom": 113}, "notes_on_the_results": {"notes": ["DFT reaches this structure both by itself and after a learned potential has taken the relaxation's first steps. No distortion of lower symmetry was looked for, except any that an order of spins or orbitals brings, so the crystal may be unstable against one.", "No lower state came from starting with parallel or opposed spins."]}, "run_times": {"relaxation_and_ground_state": ["The learned potential PET-MAD, first guess at the structure, which DFT may not use (9 atoms): 10 s on 4 vCPUs (AMD EPYC).", "r²SCAN single point, 7 runs (9 atoms): from 16 s (45 k-points, spin-polarised) to 21 s (240 k-points, light settings) on 4 vCPUs (AMD EPYC), summing to 2.1 min.", "r²SCAN single point, 9 runs: from 9 s (9 atoms, 200 k-points, spin-polarised, light settings) to 48 s (18 atoms, 96 k-points, spin-polarised, light settings) on 16 vCPUs, summing to 2.8 min.", "r²SCAN relaxation, 3 runs (9 atoms): from 9 s (72 k-points, 6 steps) to 23 s (480 k-points, 5 steps) on 16 vCPUs (AMD EPYC), summing to 45 s.", "r²SCAN single point with band energies (9 atoms, 225 k-points, bands at 264 k-points): 16 s on 16 vCPUs (AMD EPYC).", "r²SCAN single point with density of states (9 atoms, 108 k-points, 864-point k-mesh for the density of states): 10 s on 16 vCPUs (AMD EPYC).", "r²SCAN+SOC single point with density of states (9 atoms, 108 k-points, 864-point k-mesh for the density of states): 42 s on 16 vCPUs (AMD EPYC).", "Together these used 84 vCPU-minutes."]}}